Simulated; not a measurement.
{"material": "amorphous Ta₀.₈Mg₀.₂O₂.₂ on GaN", "family": "amorphous insulators on GaN and silicon carbide", "design": {"channel": "GaN", "host": "Ta", "guest": "Mg", "share": 0.2, "nitrogen": 0}, "what": "one periodic stack of amorphous Ta₀.₈Mg₀.₂O₂.₂ and GaN(0001), with two interfaces", "formula": "Ga120Mg7Ta28H18N120O86", "method": "Quenched from the melt with the learned potential PET-MAD, and partly relaxed in r²SCAN with the channel's inner planes held. The barriers use this stack's line-up, HSE06 edges for the channel, and dielectric-dependent PBE0 edges for the vibrating glass. The channel is two mirrored halves, whose backs are capped with hydrogen and face each other across a gap.", "check_against_measurements": {"summary": "Barriers for holes were compared with 18 photoemission values from three groups, mostly of simple oxides on GaN. A change of insulator within one group's values was 0.63 eV off, against 1.03 eV for predicting no change, but among the metal oxides alone it was hardly better than predicting no change. Barriers for electrons failed the same check (1.6 eV off, no better than no change), and oxynitrides, the interface's own dipole and the other properties are unchecked.", "properties": {"barrier for holes": {"bar": "missed, with an error in a change of 0.63 eV, where 0.5 was allowed and predicting no change gives 1.03", "least_change_taken_as_resolved": "0.65 eV"}}, "failed": {"barrier for electrons": "an error in a change of 1.63 eV, against a bar of 0.50 and 1.60 for predicting no change"}}, "known_limit": "Against 12 measured cases on GaN and SiC, ten of this method's conduction edges were within about 0.8 eV, as often high as low. MgO's was about 3 eV too low, and that of an oxide of Al and Ti 1.5 eV too high. So a change in the barrier for electrons between insulators was no better than predicting none.", "caveats": ["By our own rule, a cell is partly crystallised if its cations' strongest Bragg peak is over half a perfect crystal's. Glassy ones have 0.15 to 0.4 of it, and some lie between.", "The hybrid's gaps of these glasses can miss those of real films by about 2 eV either way. Silica's is 9.9 eV against a measured 8.9 (Afanas'ev and Stesmans, 2000), and MgO's barriers on GaN are 2.3 eV for holes and 0.1 for electrons, against a measured 1.2 and 2.8 (Supardan and colleagues, 2019)."], "against_photoemission": "This very pair wasn't compared. In the check's Ta₂O₅ on GaN, the insulator's conduction edge over the channel's valence edge is 0.78 eV above one group's measured value, and the barrier for holes is 0.44 eV above one group's measured value. This design may miss by another amount.", "quench_ps": 13.8, "partly_crystallised": false, "strongest_bragg_peak_of_the_cations": 0.216, "barriers_ev": {"electrons": 1.781, "holes": 0.975}, "r2scan_gap_at_one_k_point_ev": 2.397, "largest_force_left_ev_angstrom": 0.076, "structure_from_learned_potential": {"lattice_angstrom": [[9.567, 5.524, 0.0], [-9.567, 5.524, 0.0], [0.0, 0.0, 46.613]], "sites_fractional": [["Ga", 0.9957, 0.4942, 0.604], ["Ga", 0.1647, 0.8343, 0.604], ["Ga", 0.0012, 0.0005, 0.6012], ["Ga", 0.17, 0.3313, 0.6015], ["Ga", 0.3278, 0.6592, 0.6002], ["Ga", 0.337, 0.1654, 0.6026], ["Ga", 0.5002, 0.5002, 0.6006], ["Ga", 0.6629, 0.8293, 0.5995], ["Ga", 0.4884, 0.9849, 0.6037], ["Ga", 0.6632, 0.3268, 0.6019], ["Ga", 0.8323, 0.6607, 0.5974], ["Ga", 0.8348, 0.1638, 0.6034], ["N", 0.1604, 0.6649, 0.5898], ["N", 0.3307, 0.9968, 0.5883], ["N", 0.1691, 0.1636, 0.5886], ["N", 0.3319, 0.496, 0.5867], ["N", 0.4956, 0.8262, 0.5877], ["N", 0.5003, 0.3322, 0.5886], ["N", 0.6653, 0.664, 0.5865], ["N", 0.8331, 0.9991, 0.5882], ["N", 0.6614, 0.1553, 0.5902], ["N", 0.8303, 0.4917, 0.5877], ["N", 0.0011, 0.8338, 0.5878], ["N", 0.0011, 0.3302, 0.589], ["Ga", 0.1649, 0.6666, 0.547], ["Ga", 0.333, 0.9994, 0.5466], ["Ga", 0.1675, 0.1664, 0.5463], ["Ga", 0.333, 0.4994, 0.5455], ["Ga", 0.4993, 0.833, 0.5459], ["Ga", 0.5001, 0.333, 0.5463], ["Ga", 0.6659, 0.6662, 0.5452], ["Ga", 0.8337, 0.0007, 0.5461], ["Ga", 0.6658, 0.1643, 0.5472], ["Ga", 0.8332, 0.4979, 0.5459], ["Ga", 0.0016, 0.8344, 0.546], ["Ga", 0.0002, 0.3331, 0.5468], ["N", 0.0, 0.5, 0.5325], ["N", 0.1667, 0.8333, 0.5325], ["N", 0.0, 0.0, 0.5325], ["N", 0.1667, 0.3333, 0.5325], ["N", 0.3333, 0.6667, 0.5325], ["N", 0.3333, 0.1667, 0.5325], ["N", 0.5, 0.5, 0.5325], ["N", 0.6667, 0.8333, 0.5325], ["N", 0.5, 0.0, 0.5325], ["N", 0.6667, 0.3333, 0.5325], ["N", 0.8333, 0.6667, 0.5325], ["N", 0.8333, 0.1667, 0.5325], ["Ga", 0.0, 0.5, 0.4905], ["Ga", 0.1667, 0.8333, 0.4905], ["Ga", 0.0, 0.0, 0.4905], ["Ga", 0.1667, 0.3333, 0.4905], ["Ga", 0.3333, 0.6667, 0.4905], ["Ga", 0.3333, 0.1667, 0.4905], ["Ga", 0.5, 0.5, 0.4905], ["Ga", 0.6667, 0.8333, 0.4905], ["Ga", 0.5, 0.0, 0.4905], ["Ga", 0.6667, 0.3333, 0.4905], ["Ga", 0.8333, 0.6667, 0.4905], ["Ga", 0.8333, 0.1667, 0.4905], ["N", 0.1667, 0.6667, 0.4768], ["N", 0.3333, 1.0, 0.4768], ["N", 0.1667, 0.1667, 0.4768], ["N", 0.3333, 0.5, 0.4768], ["N", 0.5, 0.8333, 0.4768], ["N", 0.5, 0.3333, 0.4768], ["N", 0.6667, 0.6667, 0.4768], ["N", 0.8333, 1.0, 0.4768], ["N", 0.6667, 0.1667, 0.4768], ["N", 0.8333, 0.5, 0.4768], ["N", 0.0, 0.8333, 0.4768], ["N", 1.0, 0.3333, 0.4768], ["Ga", 0.1667, 0.6667, 0.4348], ["Ga", 0.3333, 1.0, 0.4348], ["Ga", 0.1667, 0.1667, 0.4348], ["Ga", 0.3333, 0.5, 0.4348], ["Ga", 0.5, 0.8333, 0.4348], ["Ga", 0.5, 0.3333, 0.4348], ["Ga", 0.6667, 0.6667, 0.4348], ["Ga", 0.8333, 1.0, 0.4348], ["Ga", 0.6667, 0.1667, 0.4348], ["Ga", 0.8333, 0.5, 0.4348], ["Ga", 0.0, 0.8333, 0.4348], ["Ga", 1.0, 0.3333, 0.4348], ["N", 0.0, 0.5, 0.421], ["N", 0.1667, 0.8333, 0.421], ["N", 0.0, 0.0, 0.421], ["N", 0.1667, 0.3333, 0.421], ["N", 0.3333, 0.6667, 0.421], ["N", 0.3333, 0.1667, 0.421], ["N", 0.5, 0.5, 0.421], ["N", 0.6667, 0.8333, 0.421], ["N", 0.5, 0.0, 0.421], ["N", 0.6667, 0.3333, 0.421], ["N", 0.8333, 0.6667, 0.421], ["N", 0.8333, 0.1667, 0.421], ["Ga", 0.0, 0.5, 0.3791], ["Ga", 0.1667, 0.8333, 0.3791], ["Ga", 0.0, 0.0, 0.3791], ["Ga", 0.1667, 0.3333, 0.3791], ["Ga", 0.3333, 0.6667, 0.3791], ["Ga", 0.3333, 0.1667, 0.3791], ["Ga", 0.5, 0.5, 0.3791], ["Ga", 0.6667, 0.8333, 0.3791], ["Ga", 0.5, 0.0, 0.3791], ["Ga", 0.6667, 0.3333, 0.3791], ["Ga", 0.8333, 0.6667, 0.3791], ["Ga", 0.8333, 0.1667, 0.3791], ["N", 0.1667, 0.6667, 0.3653], ["N", 0.3333, 1.0, 0.3653], ["N", 0.1667, 0.1667, 0.3653], ["N", 0.3333, 0.5, 0.3653], ["N", 0.5, 0.8333, 0.3653], ["N", 0.5, 0.3333, 0.3653], ["N", 0.6667, 0.6667, 0.3653], ["N", 0.8333, 1.0, 0.3653], ["N", 0.6667, 0.1667, 0.3653], ["N", 0.8333, 0.5, 0.3653], ["N", 0.0, 0.8333, 0.3653], ["N", 1.0, 0.3333, 0.3653], ["H", 0.3333, 1.0, 0.3434], ["H", 0.1667, 0.1667, 0.3434], ["H", 0.3333, 0.5, 0.3434], ["H", 0.5, 0.8333, 0.3434], ["H", 0.6667, 0.6667, 0.3434], ["H", 0.6667, 0.1667, 0.3434], ["H", 0.8333, 0.5, 0.3434], ["H", 0.0, 0.8333, 0.3434], ["H", 1.0, 0.3333, 0.3434], ["Ga", 0.0027, 0.5031, 0.0003], ["Ga", 0.1692, 0.8346, 0.0017], ["Ga", 0.0011, 0.0066, 0.0028], ["Ga", 0.1699, 0.341, 0.9994], ["Ga", 0.3361, 0.6737, 0.0017], ["Ga", 0.3378, 0.1672, 0.0023], ["Ga", 0.4981, 0.4995, 0.9985], ["Ga", 0.6678, 0.8382, 0.9969], ["Ga", 0.5027, 0.0037, 0.0028], ["Ga", 0.6719, 0.3376, 0.0001], ["Ga", 0.8385, 0.6731, 0.9978], ["Ga", 0.8348, 0.17, 0.9994], ["N", 0.1683, 0.6667, 0.0151], ["N", 0.3339, 0.0002, 0.0152], ["N", 0.1731, 0.175, 0.014], ["N", 0.3364, 0.5048, 0.0134], ["N", 0.5038, 0.8356, 0.0146], ["N", 0.5052, 0.3387, 0.0137], ["N", 0.6675, 0.6683, 0.0107], ["N", 0.8295, 0.0015, 0.0141], ["N", 0.6705, 0.1714, 0.0144], ["N", 0.837, 0.5074, 0.0136], ["N", 0.0016, 0.8385, 0.0138], ["N", 0.0023, 0.3361, 0.0138], ["Ga", 0.1667, 0.666, 0.0563], ["Ga", 0.3332, 0.9996, 0.0565], ["Ga", 0.1677, 0.1684, 0.0559], ["Ga", 0.3338, 0.5003, 0.0555], ["Ga", 0.5013, 0.8332, 0.0559], ["Ga", 0.5016, 0.335, 0.0556], ["Ga", 0.6671, 0.6673, 0.0541], ["Ga", 0.8314, 0.9998, 0.0556], ["Ga", 0.668, 0.1678, 0.0559], ["Ga", 0.834, 0.5015, 0.0553], ["Ga", 0.9996, 0.8333, 0.0557], ["Ga", 0.0003, 0.3336, 0.0555], ["N", 0.0, 0.5, 0.0694], ["N", 0.1667, 0.8333, 0.0694], ["N", 0.0, 0.0, 0.0694], ["N", 0.1667, 0.3333, 0.0694], ["N", 0.3333, 0.6667, 0.0694], ["N", 0.3333, 0.1667, 0.0694], ["N", 0.5, 0.5, 0.0694], ["N", 0.6667, 0.8333, 0.0694], ["N", 0.5, 0.0, 0.0694], ["N", 0.6667, 0.3333, 0.0694], ["N", 0.8333, 0.6667, 0.0694], ["N", 0.8333, 0.1667, 0.0694], ["Ga", 0.0, 0.5, 0.1114], ["Ga", 0.1667, 0.8333, 0.1114], ["Ga", 0.0, 0.0, 0.1114], ["Ga", 0.1667, 0.3333, 0.1114], ["Ga", 0.3333, 0.6667, 0.1114], ["Ga", 0.3333, 0.1667, 0.1114], ["Ga", 0.5, 0.5, 0.1114], ["Ga", 0.6667, 0.8333, 0.1114], ["Ga", 0.5, 0.0, 0.1114], ["Ga", 0.6667, 0.3333, 0.1114], ["Ga", 0.8333, 0.6667, 0.1114], ["Ga", 0.8333, 0.1667, 0.1114], ["N", 0.1667, 0.6667, 0.1252], ["N", 0.3333, 1.0, 0.1252], ["N", 0.1667, 0.1667, 0.1252], ["N", 0.3333, 0.5, 0.1252], ["N", 0.5, 0.8333, 0.1252], ["N", 0.5, 0.3333, 0.1252], ["N", 0.6667, 0.6667, 0.1252], ["N", 0.8333, 1.0, 0.1252], ["N", 0.6667, 0.1667, 0.1252], ["N", 0.8333, 0.5, 0.1252], ["N", 0.0, 0.8333, 0.1252], ["N", 1.0, 0.3333, 0.1252], ["Ga", 0.1667, 0.6667, 0.1672], ["Ga", 0.3333, 1.0, 0.1672], ["Ga", 0.1667, 0.1667, 0.1672], ["Ga", 0.3333, 0.5, 0.1672], ["Ga", 0.5, 0.8333, 0.1672], ["Ga", 0.5, 0.3333, 0.1672], ["Ga", 0.6667, 0.6667, 0.1672], ["Ga", 0.8333, 1.0, 0.1672], ["Ga", 0.6667, 0.1667, 0.1672], ["Ga", 0.8333, 0.5, 0.1672], ["Ga", 0.0, 0.8333, 0.1672], ["Ga", 1.0, 0.3333, 0.1672], ["N", 0.0, 0.5, 0.1809], ["N", 0.1667, 0.8333, 0.1809], ["N", 0.0, 0.0, 0.1809], ["N", 0.1667, 0.3333, 0.1809], ["N", 0.3333, 0.6667, 0.1809], ["N", 0.3333, 0.1667, 0.1809], ["N", 0.5, 0.5, 0.1809], ["N", 0.6667, 0.8333, 0.1809], ["N", 0.5, 0.0, 0.1809], ["N", 0.6667, 0.3333, 0.1809], ["N", 0.8333, 0.6667, 0.1809], ["N", 0.8333, 0.1667, 0.1809], ["Ga", 0.0, 0.5, 0.2229], ["Ga", 0.1667, 0.8333, 0.2229], ["Ga", 0.0, 0.0, 0.2229], ["Ga", 0.1667, 0.3333, 0.2229], ["Ga", 0.3333, 0.6667, 0.2229], ["Ga", 0.3333, 0.1667, 0.2229], ["Ga", 0.5, 0.5, 0.2229], ["Ga", 0.6667, 0.8333, 0.2229], ["Ga", 0.5, 0.0, 0.2229], ["Ga", 0.6667, 0.3333, 0.2229], ["Ga", 0.8333, 0.6667, 0.2229], ["Ga", 0.8333, 0.1667, 0.2229], ["N", 0.1667, 0.6667, 0.2366], ["N", 0.3333, 1.0, 0.2366], ["N", 0.1667, 0.1667, 0.2366], ["N", 0.3333, 0.5, 0.2366], ["N", 0.5, 0.8333, 0.2366], ["N", 0.5, 0.3333, 0.2366], ["N", 0.6667, 0.6667, 0.2366], ["N", 0.8333, 1.0, 0.2366], ["N", 0.6667, 0.1667, 0.2366], ["N", 0.8333, 0.5, 0.2366], ["N", 0.0, 0.8333, 0.2366], ["N", 1.0, 0.3333, 0.2366], ["H", 0.3333, 1.0, 0.2585], ["H", 0.1667, 0.1667, 0.2585], ["H", 0.3333, 0.5, 0.2585], ["H", 0.5, 0.8333, 0.2585], ["H", 0.6667, 0.6667, 0.2585], ["H", 0.6667, 0.1667, 0.2585], ["H", 0.8333, 0.5, 0.2585], ["H", 0.0, 0.8333, 0.2585], ["H", 1.0, 0.3333, 0.2585], ["O", 0.1365, 0.397, 0.6873], ["O", 0.6965, 0.5298, 0.8749], ["O", 0.9546, 0.4562, 0.6422], ["Ta", 0.3046, 0.0041, 0.6665], ["O", 0.8712, 0.6967, 0.9577], ["O", 0.3522, 0.6877, 0.9611], ["O", 0.3876, 0.3906, 0.6935], ["Ta", 0.0106, 0.6735, 0.9395], ["O", 0.7048, 0.9058, 0.7243], ["Ta", 0.3409, 0.472, 0.6646], ["O", 0.1612, 0.6574, 0.6864], ["O", 0.9956, 0.0568, 0.966], ["Ta", 0.016, 0.183, 0.938], ["Ta", 0.0662, 0.4797, 0.7104], ["O", 0.8657, 0.207, 0.9599], ["O", 0.9577, 0.0072, 0.8325], ["O", 0.3613, 0.432, 0.9045], ["Ta", 0.5016, 0.8693, 0.9366], ["O", 0.6758, 0.1314, 0.7524], ["Ta", 0.839, 0.6725, 0.8508], ["O", 0.0325, 0.1217, 0.7038], ["O", 0.236, 0.9472, 0.8328], ["O", 0.0228, 0.8576, 0.7948], ["Mg", 0.3148, 0.3279, 0.7833], ["O", 0.2903, 0.1579, 0.8021], ["Ta", 0.2194, 0.8733, 0.873], ["O", 0.1141, 0.7857, 0.9076], ["O", 0.8844, 0.5087, 0.9148], ["O", 0.1956, 0.3215, 0.6409], ["O", 0.1559, 0.7965, 0.9638], ["O", 0.4175, 0.6563, 0.6876], ["Ta", 0.4996, 0.4403, 0.8756], ["O", 0.7819, 0.4445, 0.7574], ["Mg", 0.878, 0.1674, 0.7678], ["O", 0.0006, 0.0712, 0.7677], ["O", 0.9735, 0.3091, 0.9133], ["O", 0.4235, 0.3067, 0.8483], ["O", 0.4189, 0.9133, 0.6405], ["O", 0.4279, 0.0144, 0.7978], ["O", 0.57, 0.2955, 0.7202], ["O", 0.3014, 0.6201, 0.6393], ["O", 0.6803, 0.2097, 0.9083], ["O", 0.7541, 0.9844, 0.7917], ["O", 0.6579, 0.8452, 0.9576], ["O", 0.718, 0.1659, 0.8533], ["O", 0.1552, 0.0179, 0.8792], ["Ta", 0.2088, 0.9105, 0.789], ["Mg", 0.7477, 0.851, 0.9171], ["O", 0.8558, 0.1788, 0.6446], ["O", 0.1889, 0.1928, 0.9247], ["O", 0.4997, 0.3108, 0.9066], ["Ta", 0.7981, 0.3332, 0.8285], ["O", 0.9443, 0.3263, 0.7368], ["Mg", 0.7173, 0.542, 0.7838], ["O", 0.996, 0.5104, 0.9606], ["O", 0.9217, 0.0382, 0.9102], ["O", 0.8131, 0.5222, 0.823], ["O", 0.4345, 0.7482, 0.809], ["O", 0.8768, 0.2894, 0.8], ["O", 0.2215, 0.9822, 0.7529], ["O", 0.1891, 0.5855, 0.7393], ["Ta", 0.4144, 0.7028, 0.8472], ["Ta", 0.3243, 0.544, 0.9327], ["O", 0.6617, 0.3009, 0.6416], ["O", 0.5538, 0.8803, 0.8609], ["Ta", 0.0893, 0.4049, 0.876], ["O", 0.4072, 0.9143, 0.9076], ["O", 0.281, 0.2553, 0.7425], ["O", 0.6738, 0.825, 0.6394], ["O", 0.485, 0.5093, 0.6398], ["Mg", 0.5797, 0.9846, 0.7191], ["O", 0.3631, 0.1546, 0.642], ["Ta", 0.3146, 0.6667, 0.7714], ["O", 0.2798, 0.7514, 0.8613], ["Ta", 0.4136, 0.1379, 0.8259], ["O", 0.7926, 0.7525, 0.6897], ["O", 0.4858, 0.6947, 0.9166], ["O", 0.3051, 0.5003, 0.7811], ["O", 0.162, 0.8643, 0.6446], ["O", 0.7017, 0.3403, 0.9615], ["O", 0.5083, 0.9912, 0.9642], ["Ta", 0.5889, 0.05, 0.8816], ["O", 0.1977, 0.7337, 0.787], ["O", 0.0282, 0.7472, 0.8564], ["O", 0.5994, 0.5854, 0.7263], ["O", 0.7642, 0.7444, 0.7707], ["O", 0.1736, 0.3707, 0.9587], ["Ta", 0.7488, 0.3048, 0.7322], ["O", 0.403, 0.9276, 0.6927], ["Ta", 0.7545, 0.7754, 0.7296], ["Ta", 0.3385, 0.7517, 0.6708], ["O", 0.0663, 0.2271, 0.8696], ["O", 0.9505, 0.4195, 0.8574], ["O", 0.7071, 0.1776, 0.6947], ["O", 0.4612, 0.8227, 0.7534], ["O", 0.3712, 0.1725, 0.9636], ["O", 0.1913, 0.5413, 0.9084], ["Ta", 0.8194, 0.3361, 0.9331], ["O", 0.43, 0.062, 0.8657], ["O", 0.8773, 0.4384, 0.6974], ["O", 0.6592, 0.9701, 0.9114], ["O", 0.448, 0.4642, 0.9581], ["O", 0.508, 0.6013, 0.8584], ["Ta", 0.8787, 0.9158, 0.7956], ["O", 0.5158, 0.4182, 0.7711], ["O", 0.8372, 0.6772, 0.6366], ["O", 0.9817, 0.9981, 0.6425], ["O", 0.8479, 0.8251, 0.8801], ["O", 0.2435, 0.5096, 0.8524], ["O", 0.6068, 0.2638, 0.8176], ["Mg", 0.5698, 0.9672, 0.7837], ["Ta", 0.8041, 0.3059, 0.6625], ["Ta", 0.4763, 0.388, 0.7311], ["O", 0.7757, 0.7476, 0.8237], ["Ta", 0.377, 0.2908, 0.9354], ["O", 0.9572, 0.8731, 0.7308], ["Ta", 0.1104, 0.0609, 0.7306], ["Ta", 0.9967, 0.0231, 0.8719], ["O", 0.2191, 0.0387, 0.6966], ["Ta", 0.8268, 0.8194, 0.6537], ["Mg", 0.0323, 0.1854, 0.6651]]}, "structure_after_r2scan": {"lattice_angstrom": [[9.567, 5.524, 0.0], [-9.567, 5.524, 0.0], [0.0, 0.0, 46.613]], "sites_fractional": [["Ga", 0.9964, 0.4952, 0.6036], ["Ga", 0.1651, 0.835, 0.6038], ["Ga", 0.0003, 0.9997, 0.6019], ["Ga", 0.1694, 0.3315, 0.6015], ["Ga", 0.3274, 0.6597, 0.6003], ["Ga", 0.3364, 0.1652, 0.6026], ["Ga", 0.499, 0.5001, 0.6008], ["Ga", 0.664, 0.8289, 0.6003], ["Ga", 0.4886, 0.9849, 0.6036], ["Ga", 0.663, 0.3277, 0.6015], ["Ga", 0.8326, 0.6616, 0.5975], ["Ga", 0.8342, 0.1646, 0.6033], ["N", 0.1606, 0.6659, 0.5894], ["N", 0.3313, 0.9973, 0.5881], ["N", 0.1681, 0.163, 0.5887], ["N", 0.3313, 0.4964, 0.5867], ["N", 0.4968, 0.8258, 0.5878], ["N", 0.4995, 0.3324, 0.5884], ["N", 0.665, 0.6636, 0.5866], ["N", 0.8328, 0.9993, 0.5884], ["N", 0.6613, 0.1561, 0.5899], ["N", 0.8304, 0.4928, 0.5874], ["N", 0.0013, 0.8345, 0.5877], ["N", 0.0008, 0.3305, 0.5887], ["Ga", 0.165, 0.6669, 0.5469], ["Ga", 0.333, 0.9995, 0.5466], ["Ga", 0.1672, 0.1662, 0.5466], ["Ga", 0.3329, 0.4994, 0.5456], ["Ga", 0.4996, 0.8329, 0.5461], ["Ga", 0.4999, 0.3331, 0.5464], ["Ga", 0.6658, 0.6662, 0.5454], ["Ga", 0.8337, 0.0007, 0.5464], ["Ga", 0.6657, 0.1643, 0.5472], ["Ga", 0.8332, 0.4982, 0.5459], ["Ga", 0.0017, 0.8348, 0.5461], ["Ga", 0.0002, 0.3332, 0.5468], ["N", 0.0, 0.5, 0.5325], ["N", 0.1667, 0.8333, 0.5325], ["N", 0.0, 0.0, 0.5325], ["N", 0.1667, 0.3333, 0.5325], ["N", 0.3333, 0.6667, 0.5325], ["N", 0.3333, 0.1667, 0.5325], ["N", 0.5, 0.5, 0.5325], ["N", 0.6667, 0.8333, 0.5325], ["N", 0.5, 0.0, 0.5325], ["N", 0.6667, 0.3333, 0.5325], ["N", 0.8333, 0.6667, 0.5325], ["N", 0.8333, 0.1667, 0.5325], ["Ga", 0.0, 0.5, 0.4905], ["Ga", 0.1667, 0.8333, 0.4905], ["Ga", 0.0, 0.0, 0.4905], ["Ga", 0.1667, 0.3333, 0.4905], ["Ga", 0.3333, 0.6667, 0.4905], ["Ga", 0.3333, 0.1667, 0.4905], ["Ga", 0.5, 0.5, 0.4905], ["Ga", 0.6667, 0.8333, 0.4905], ["Ga", 0.5, 0.0, 0.4905], ["Ga", 0.6667, 0.3333, 0.4905], ["Ga", 0.8333, 0.6667, 0.4905], ["Ga", 0.8333, 0.1667, 0.4905], ["N", 0.1667, 0.6667, 0.4768], ["N", 0.3333, 1.0, 0.4768], ["N", 0.1667, 0.1667, 0.4768], ["N", 0.3333, 0.5, 0.4768], ["N", 0.5, 0.8333, 0.4768], ["N", 0.5, 0.3333, 0.4768], ["N", 0.6667, 0.6667, 0.4768], ["N", 0.8333, 1.0, 0.4768], ["N", 0.6667, 0.1667, 0.4768], ["N", 0.8333, 0.5, 0.4768], ["N", 0.0, 0.8333, 0.4768], ["N", 1.0, 0.3333, 0.4768], ["Ga", 0.1667, 0.6667, 0.4348], ["Ga", 0.3333, 1.0, 0.4348], ["Ga", 0.1667, 0.1667, 0.4348], ["Ga", 0.3333, 0.5, 0.4348], ["Ga", 0.5, 0.8333, 0.4348], ["Ga", 0.5, 0.3333, 0.4348], ["Ga", 0.6667, 0.6667, 0.4348], ["Ga", 0.8333, 1.0, 0.4348], ["Ga", 0.6667, 0.1667, 0.4348], ["Ga", 0.8333, 0.5, 0.4348], ["Ga", 0.0, 0.8333, 0.4348], ["Ga", 1.0, 0.3333, 0.4348], ["N", 0.0, 0.5, 0.421], ["N", 0.1667, 0.8333, 0.421], ["N", 0.0, 0.0, 0.421], ["N", 0.1667, 0.3333, 0.421], ["N", 0.3333, 0.6667, 0.421], ["N", 0.3333, 0.1667, 0.421], ["N", 0.5, 0.5, 0.421], ["N", 0.6667, 0.8333, 0.421], ["N", 0.5, 0.0, 0.421], ["N", 0.6667, 0.3333, 0.421], ["N", 0.8333, 0.6667, 0.421], ["N", 0.8333, 0.1667, 0.421], ["Ga", 0.0, 0.5, 0.3791], ["Ga", 0.1667, 0.8333, 0.3791], ["Ga", 0.0, 0.0, 0.3791], ["Ga", 0.1667, 0.3333, 0.3791], ["Ga", 0.3333, 0.6667, 0.3791], ["Ga", 0.3333, 0.1667, 0.3791], ["Ga", 0.5, 0.5, 0.3791], ["Ga", 0.6667, 0.8333, 0.3791], ["Ga", 0.5, 0.0, 0.3791], ["Ga", 0.6667, 0.3333, 0.3791], ["Ga", 0.8333, 0.6667, 0.3791], ["Ga", 0.8333, 0.1667, 0.3791], ["N", 0.1667, 0.6667, 0.3653], ["N", 0.3333, 1.0, 0.3653], ["N", 0.1667, 0.1667, 0.3653], ["N", 0.3333, 0.5, 0.3653], ["N", 0.5, 0.8333, 0.3653], ["N", 0.5, 0.3333, 0.3653], ["N", 0.6667, 0.6667, 0.3653], ["N", 0.8333, 1.0, 0.3653], ["N", 0.6667, 0.1667, 0.3653], ["N", 0.8333, 0.5, 0.3653], ["N", 0.0, 0.8333, 0.3653], ["N", 1.0, 0.3333, 0.3653], ["H", 0.3333, 1.0, 0.3434], ["H", 0.1667, 0.1667, 0.3434], ["H", 0.3333, 0.5, 0.3434], ["H", 0.5, 0.8333, 0.3434], ["H", 0.6667, 0.6667, 0.3434], ["H", 0.6667, 0.1667, 0.3434], ["H", 0.8333, 0.5, 0.3434], ["H", 0.0, 0.8333, 0.3434], ["H", 1.0, 0.3333, 0.3434], ["Ga", 0.002, 0.5035, 0.0001], ["Ga", 0.1684, 0.8342, 0.001], ["Ga", 0.0, 0.006, 0.0023], ["Ga", 0.1687, 0.3404, 0.9994], ["Ga", 0.3359, 0.6737, 0.0018], ["Ga", 0.3363, 0.1669, 0.0022], ["Ga", 0.4968, 0.4989, 0.998], ["Ga", 0.6675, 0.8377, 0.9968], ["Ga", 0.5029, 0.0043, 0.0031], ["Ga", 0.6711, 0.3378, 0.0002], ["Ga", 0.8376, 0.6726, 0.9979], ["Ga", 0.834, 0.1703, 0.9997], ["N", 0.168, 0.6673, 0.0148], ["N", 0.3332, 1.0, 0.0149], ["N", 0.1713, 0.1743, 0.0139], ["N", 0.3356, 0.5044, 0.0133], ["N", 0.5041, 0.8356, 0.0146], ["N", 0.5039, 0.3385, 0.0135], ["N", 0.6665, 0.6678, 0.0106], ["N", 0.8292, 0.0017, 0.0139], ["N", 0.6707, 0.1724, 0.0146], ["N", 0.8366, 0.5075, 0.0136], ["N", 0.0013, 0.8385, 0.0136], ["N", 0.002, 0.3366, 0.0137], ["Ga", 0.1666, 0.6662, 0.0561], ["Ga", 0.3329, 0.9995, 0.0564], ["Ga", 0.1673, 0.1683, 0.0558], ["Ga", 0.3337, 0.5002, 0.0554], ["Ga", 0.5013, 0.8333, 0.0559], ["Ga", 0.5014, 0.335, 0.0555], ["Ga", 0.6668, 0.6671, 0.0541], ["Ga", 0.8313, 0.9998, 0.0555], ["Ga", 0.6681, 0.168, 0.056], ["Ga", 0.834, 0.5015, 0.0553], ["Ga", 0.9997, 0.8333, 0.0555], ["Ga", 0.0003, 0.3338, 0.0555], ["N", 0.0, 0.5, 0.0694], ["N", 0.1667, 0.8333, 0.0694], ["N", 0.0, 0.0, 0.0694], ["N", 0.1667, 0.3333, 0.0694], ["N", 0.3333, 0.6667, 0.0694], ["N", 0.3333, 0.1667, 0.0694], ["N", 0.5, 0.5, 0.0694], ["N", 0.6667, 0.8333, 0.0694], ["N", 0.5, 0.0, 0.0694], ["N", 0.6667, 0.3333, 0.0694], ["N", 0.8333, 0.6667, 0.0694], ["N", 0.8333, 0.1667, 0.0694], ["Ga", 0.0, 0.5, 0.1114], ["Ga", 0.1667, 0.8333, 0.1114], ["Ga", 0.0, 0.0, 0.1114], ["Ga", 0.1667, 0.3333, 0.1114], ["Ga", 0.3333, 0.6667, 0.1114], ["Ga", 0.3333, 0.1667, 0.1114], ["Ga", 0.5, 0.5, 0.1114], ["Ga", 0.6667, 0.8333, 0.1114], ["Ga", 0.5, 0.0, 0.1114], ["Ga", 0.6667, 0.3333, 0.1114], ["Ga", 0.8333, 0.6667, 0.1114], ["Ga", 0.8333, 0.1667, 0.1114], ["N", 0.1667, 0.6667, 0.1252], ["N", 0.3333, 1.0, 0.1252], ["N", 0.1667, 0.1667, 0.1252], ["N", 0.3333, 0.5, 0.1252], ["N", 0.5, 0.8333, 0.1252], ["N", 0.5, 0.3333, 0.1252], ["N", 0.6667, 0.6667, 0.1252], ["N", 0.8333, 1.0, 0.1252], ["N", 0.6667, 0.1667, 0.1252], ["N", 0.8333, 0.5, 0.1252], ["N", 0.0, 0.8333, 0.1252], ["N", 1.0, 0.3333, 0.1252], ["Ga", 0.1667, 0.6667, 0.1672], ["Ga", 0.3333, 1.0, 0.1672], ["Ga", 0.1667, 0.1667, 0.1672], ["Ga", 0.3333, 0.5, 0.1672], ["Ga", 0.5, 0.8333, 0.1672], ["Ga", 0.5, 0.3333, 0.1672], ["Ga", 0.6667, 0.6667, 0.1672], ["Ga", 0.8333, 1.0, 0.1672], ["Ga", 0.6667, 0.1667, 0.1672], ["Ga", 0.8333, 0.5, 0.1672], ["Ga", 0.0, 0.8333, 0.1672], ["Ga", 1.0, 0.3333, 0.1672], ["N", 0.0, 0.5, 0.1809], ["N", 0.1667, 0.8333, 0.1809], ["N", 0.0, 0.0, 0.1809], ["N", 0.1667, 0.3333, 0.1809], ["N", 0.3333, 0.6667, 0.1809], ["N", 0.3333, 0.1667, 0.1809], ["N", 0.5, 0.5, 0.1809], ["N", 0.6667, 0.8333, 0.1809], ["N", 0.5, 0.0, 0.1809], ["N", 0.6667, 0.3333, 0.1809], ["N", 0.8333, 0.6667, 0.1809], ["N", 0.8333, 0.1667, 0.1809], ["Ga", 0.0, 0.5, 0.2229], ["Ga", 0.1667, 0.8333, 0.2229], ["Ga", 0.0, 0.0, 0.2229], ["Ga", 0.1667, 0.3333, 0.2229], ["Ga", 0.3333, 0.6667, 0.2229], ["Ga", 0.3333, 0.1667, 0.2229], ["Ga", 0.5, 0.5, 0.2229], ["Ga", 0.6667, 0.8333, 0.2229], ["Ga", 0.5, 0.0, 0.2229], ["Ga", 0.6667, 0.3333, 0.2229], ["Ga", 0.8333, 0.6667, 0.2229], ["Ga", 0.8333, 0.1667, 0.2229], ["N", 0.1667, 0.6667, 0.2366], ["N", 0.3333, 1.0, 0.2366], ["N", 0.1667, 0.1667, 0.2366], ["N", 0.3333, 0.5, 0.2366], ["N", 0.5, 0.8333, 0.2366], ["N", 0.5, 0.3333, 0.2366], ["N", 0.6667, 0.6667, 0.2366], ["N", 0.8333, 1.0, 0.2366], ["N", 0.6667, 0.1667, 0.2366], ["N", 0.8333, 0.5, 0.2366], ["N", 0.0, 0.8333, 0.2366], ["N", 1.0, 0.3333, 0.2366], ["H", 0.3333, 1.0, 0.2585], ["H", 0.1667, 0.1667, 0.2585], ["H", 0.3333, 0.5, 0.2585], ["H", 0.5, 0.8333, 0.2585], ["H", 0.6667, 0.6667, 0.2585], ["H", 0.6667, 0.1667, 0.2585], ["H", 0.8333, 0.5, 0.2585], ["H", 0.0, 0.8333, 0.2585], ["H", 1.0, 0.3333, 0.2585], ["O", 0.1319, 0.4012, 0.6868], ["O", 0.6863, 0.5253, 0.8749], ["O", 0.9549, 0.4599, 0.6415], ["Ta", 0.2976, 0.006, 0.667], ["O", 0.8678, 0.6942, 0.9576], ["O", 0.3528, 0.6888, 0.9614], ["O", 0.3783, 0.3859, 0.6929], ["Ta", 0.0071, 0.6734, 0.9392], ["O", 0.6924, 0.9009, 0.7191], ["Ta", 0.3362, 0.4726, 0.6647], ["O", 0.1555, 0.6626, 0.6856], ["O", 0.9913, 0.0495, 0.9651], ["Ta", 0.0125, 0.1806, 0.9382], ["Ta", 0.0647, 0.487, 0.71], ["O", 0.8617, 0.2048, 0.9601], ["O", 0.9395, 0.0044, 0.8316], ["O", 0.3554, 0.4331, 0.9045], ["Ta", 0.5035, 0.8727, 0.9373], ["O", 0.6717, 0.1359, 0.7505], ["Ta", 0.8234, 0.6719, 0.8506], ["O", 0.0221, 0.1244, 0.7036], ["O", 0.2259, 0.9384, 0.8307], ["O", 0.0144, 0.8641, 0.7923], ["Mg", 0.3052, 0.3248, 0.7835], ["O", 0.279, 0.1503, 0.8013], ["Ta", 0.199, 0.8685, 0.8706], ["O", 0.1016, 0.7877, 0.9066], ["O", 0.8817, 0.5075, 0.9146], ["O", 0.1912, 0.3217, 0.6407], ["O", 0.1547, 0.797, 0.963], ["O", 0.4124, 0.6572, 0.6866], ["Ta", 0.4894, 0.4344, 0.8751], ["O", 0.7736, 0.4504, 0.7564], ["Mg", 0.8749, 0.1753, 0.7674], ["O", 0.9929, 0.0763, 0.7667], ["O", 0.9676, 0.3048, 0.9134], ["O", 0.4151, 0.3037, 0.847], ["O", 0.419, 0.9103, 0.6398], ["O", 0.4187, 0.0141, 0.7957], ["O", 0.5622, 0.296, 0.7194], ["O", 0.2923, 0.6184, 0.6388], ["O", 0.677, 0.2104, 0.9088], ["O", 0.7465, 0.9881, 0.7892], ["O", 0.6575, 0.8417, 0.9572], ["O", 0.7061, 0.1688, 0.8537], ["O", 0.1457, 0.021, 0.8761], ["Ta", 0.2009, 0.9133, 0.7867], ["Mg", 0.7476, 0.8534, 0.9169], ["O", 0.8543, 0.1824, 0.644], ["O", 0.182, 0.1904, 0.923], ["O", 0.4871, 0.3043, 0.9059], ["Ta", 0.7873, 0.3333, 0.8284], ["O", 0.9388, 0.333, 0.7361], ["Mg", 0.7069, 0.5435, 0.7839], ["O", 0.9942, 0.5098, 0.9605], ["O", 0.9184, 0.0383, 0.9095], ["O", 0.798, 0.5197, 0.8227], ["O", 0.413, 0.7369, 0.8109], ["O", 0.867, 0.2916, 0.7999], ["O", 0.2125, 0.9837, 0.7505], ["O", 0.1911, 0.5884, 0.7382], ["Ta", 0.4072, 0.7029, 0.8492], ["Ta", 0.3195, 0.5457, 0.9325], ["O", 0.6618, 0.3065, 0.6409], ["O", 0.5493, 0.8833, 0.8609], ["Ta", 0.0771, 0.4047, 0.8766], ["O", 0.4137, 0.9272, 0.9096], ["O", 0.2705, 0.2546, 0.7421], ["O", 0.6773, 0.8218, 0.64], ["O", 0.4799, 0.5097, 0.6396], ["Mg", 0.5835, 0.997, 0.7159], ["O", 0.3608, 0.1547, 0.6417], ["Ta", 0.3105, 0.6671, 0.772], ["O", 0.2739, 0.754, 0.864], ["Ta", 0.4051, 0.1332, 0.8253], ["O", 0.7837, 0.7307, 0.69], ["O", 0.4732, 0.6973, 0.9148], ["O", 0.2965, 0.4971, 0.7801], ["O", 0.162, 0.8631, 0.6441], ["O", 0.6968, 0.341, 0.9615], ["O", 0.5137, 0.9966, 0.9647], ["Ta", 0.5791, 0.0487, 0.8824], ["O", 0.1884, 0.7365, 0.7842], ["O", 0.0138, 0.7419, 0.8543], ["O", 0.5824, 0.5826, 0.7259], ["O", 0.7507, 0.7456, 0.7692], ["O", 0.1711, 0.364, 0.9585], ["Ta", 0.7448, 0.3131, 0.7312], ["O", 0.399, 0.932, 0.6919], ["Ta", 0.7395, 0.7715, 0.728], ["Ta", 0.3332, 0.7531, 0.67], ["O", 0.0547, 0.2285, 0.8679], ["O", 0.9414, 0.4216, 0.8573], ["O", 0.7042, 0.1819, 0.6934], ["O", 0.4605, 0.8187, 0.7545], ["O", 0.3599, 0.1706, 0.9633], ["O", 0.1811, 0.5401, 0.9096], ["Ta", 0.8156, 0.3354, 0.9336], ["O", 0.4173, 0.0556, 0.8647], ["O", 0.872, 0.4434, 0.6967], ["O", 0.6579, 0.9704, 0.9111], ["O", 0.4455, 0.4659, 0.9576], ["O", 0.4992, 0.5966, 0.8579], ["Ta", 0.866, 0.9141, 0.7946], ["O", 0.5064, 0.4149, 0.7711], ["O", 0.8405, 0.6807, 0.6364], ["O", 0.9803, 0.9978, 0.6428], ["O", 0.8376, 0.8241, 0.8786], ["O", 0.234, 0.5124, 0.8542], ["O", 0.5963, 0.2594, 0.8162], ["Mg", 0.5671, 0.98, 0.7811], ["Ta", 0.8035, 0.3114, 0.662], ["Ta", 0.4658, 0.3851, 0.7314], ["O", 0.7636, 0.7439, 0.822], ["Ta", 0.3684, 0.2897, 0.9351], ["O", 0.9436, 0.8746, 0.7295], ["Ta", 0.096, 0.0619, 0.7309], ["Ta", 0.9868, 0.0272, 0.8707], ["O", 0.2037, 0.039, 0.6949], ["Ta", 0.8286, 0.817, 0.6554], ["Mg", 0.0289, 0.1861, 0.6648]]}, "definitions": "The barrier for holes is the channel's valence edge less the insulator's, and that for electrons is the insulator's conduction edge less the channel's. By our own rule, the glass's valence edge passes over one filled level for every 20 anions, which in oxides usually puts it 0.2 to 0.7 eV under the highest, and with nitrogen can put it further. Its conduction edge passes over up to as many empty levels that are spread over fewer than ten atoms.", "run_times": ["r²SCAN and HSE06 on the channel's crystal (4 atoms): 11 s on 16 vCPUs (Intel Xeon).", "melt, quench and vibrations of the glass with PET-MAD, 6 runs (96 atoms): 1,979 to 2,067 s each on 4 vCPUs (AMD EPYC).", "r²SCAN relaxation of the glass in the DFT code, 6 runs (96 atoms): 147 to 316 s each on 16 vCPUs (AMD EPYC).", "levels of the glass in the DFT code, once with HSE06 and twice with dielectric-dependent PBE0, 6 runs (96 atoms): 260 to 437 s each on 16 vCPUs (AMD EPYC, Intel Xeon).", "melt and quench of the insulator on the channel with PET-MAD, 10 runs (289 atoms): 551 to 1,463 s each on 16 vCPUs (AMD EPYC, Intel Xeon).", "r²SCAN relaxation of the stack in the DFT code, 10 runs (379 atoms): 407 to 1,831 s each on 16 vCPUs (Intel Xeon)."]}